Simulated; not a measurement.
{"formula": "C17H13N3O", "space_group": "P-1", "property": "orbital make-up of the electronic states", "method": {"name": "r²SCAN+rVV10, with Löwdin's projections of the states", "program": "our DFT code", "known_error": "In our tests on 61 crystals, our DFT code and VASP agreed within 0.05 eV on a centre and 1 point on a share nine times in ten, but another choice of orbitals often changes a share by 10 to 60% of itself, and typically moves a centre by 0.1 eV, or by 0.3 for an early metal's d and 0.7 for a metal's p."}, "notes": ["Our DFT code projects the states on free atoms' orbitals, made orthogonal by Löwdin's method, and our own script averages over energy, so counts and shares are approximate.", "A shell's centre is the mean energy of the middle 80% of its filled states, over all its element's atoms, and its marks are the means around their 10% and 90% points. Its count includes its share of the bonds, so a formally empty shell has one too.", "Energies are from the valence-band top, and states are counted down to −12 eV. A shell may have gaps between its marks, so its centre is a mean and needn't be a level. Weight in a distant band can pull a mark far out, and the centre too.", "The shares of the highest filled and the lowest empty state are means over any states that are degenerate with them. Those within 0.3 eV can differ, since a flatter band nearby can outweigh that state.", "The rest of the states lies in shells that aren't named, such as most elements' outer s, or in no orbital, as between the atoms."], "caution": "Some of these results are doubtful; see the notes after them.", "values": {"filled_shells": {"C 2p": {"electrons_per_atom": 2.7, "centre_eV": -5.49, "lower_mark_eV": -9.8, "upper_mark_eV": -1.6}, "H 1s": {"electrons_per_atom": 0.7, "centre_eV": -6.77, "lower_mark_eV": -10.4, "upper_mark_eV": -4.1}, "O 2p": {"electrons_per_atom": 4.1, "centre_eV": -5.35, "lower_mark_eV": -8.9, "upper_mark_eV": -2.2}, "N 2p": {"electrons_per_atom": 3.6, "centre_eV": -4.6, "lower_mark_eV": -9.4, "upper_mark_eV": -1.6}}, "shares_within_0.3_eV_of_the_valence_band_top_percent": {"C 2p": 85, "O 2p": 9, "N 2p": 4, "H 1s": 1, "the rest": 1}, "shares_within_0.3_eV_of_the_conduction_band_bottom_percent": {"C 2p": 85, "N 2p": 8, "O 2p": 3, "H 1s": 1, "the rest": 3}, "shares_of_the_highest_filled_state_percent": {"C 2p": 87, "O 2p": 9, "N 2p": 2, "H 1s": 1, "the rest": 1}, "shares_of_the_lowest_empty_state_percent": {"C 2p": 84, "N 2p": 9, "O 2p": 3, "H 1s": 1, "the rest": 3}}, "structure": {"cell": {"a": 8.513, "b": 9.245, "c": 9.827, "alpha": 63.95, "beta": 69.65, "gamma": 78.97}, "sites": [["C", "2i", 0.0216, 0.1474, 0.1972], ["C", "2i", 0.0099, 0.2143, 0.5944], ["C", "2i", 0.0372, 0.7985, 0.249], ["C", "2i", 0.0451, 0.2938, 0.7846], ["C", "2i", 0.0655, 0.3066, 0.1415], ["C", "2i", 0.1354, 0.314, 0.4762], ["C", "2i", 0.1521, 0.0702, 0.1155], ["C", "2i", 0.1628, 0.9118, 0.1195], ["C", "2i", 0.1699, 0.3944, 0.6679], ["C", "2i", 0.2218, 0.3239, 0.0281], ["C", "2i", 0.2162, 0.4045, 0.5129], ["C", "2i", 0.2781, 0.867, 0.0035], ["C", "2i", 0.3102, 0.7079, 0.0019], ["C", "2i", 0.349, 0.5035, 0.3946], ["C", "2i", 0.3989, 0.8805, 0.4218], ["C", "2i", 0.4309, 0.722, 0.8633], ["C", "2i", 0.4695, 0.8901, 0.785], ["H", "2i", 0.0079, 0.5998, 0.8235], ["H", "2i", 0.0139, 0.2812, 0.9056], ["H", "2i", 0.0521, 0.8552, 0.4349], ["H", "2i", 0.0945, 0.906, 0.7191], ["H", "2i", 0.1718, 0.3203, 0.3567], ["H", "2i", 0.2371, 0.4604, 0.6963], ["H", "2i", 0.2519, 0.5992, 0.0953], ["H", "2i", 0.2993, 0.4263, 0.9557], ["H", "2i", 0.3069, 0.8506, 0.5384], ["H", "2i", 0.3718, 0.161, 0.9302], ["H", "2i", 0.3568, 0.8502, 0.345], ["H", "2i", 0.4886, 0.6302, 0.8192], ["H", "2i", 0.5185, 0.8162, 0.4322], ["O", "2i", 0.4176, 0.0509, 0.3569], ["N", "2i", 0.2719, 0.1821, 0.0143], ["N", "2i", 0.3832, 0.9758, 0.8659], ["N", "2i", 0.4585, 0.583, 0.2984]], "relaxed_in": "r²SCAN+rVV10", "starting_structure": "a measured one from the Crystallography Open Database"}, "ground_state": {"method": "r²SCAN+rVV10", "program": "our DFT code", "energy_above_hull_meV_per_atom": 252, "magnetic_order": "none"}, "notes_on_the_results": {"notes": ["What a shell has below the lowest energy that is counted, as in the 2s bands of N, O and F, is left out, so its count can be short. That limit may run through a band here, so the marks and centres of H 1s may depend on it.", "The remaining notes are on the crystal's structure and ground state.", "Its volume ends 5% smaller than in the measured structure from which it began. The calculation leaves out thermal and zero-point expansion.", "In our tests on crystals of molecules, so narrow a gap in r²SCAN+rVV10 was typically 25 to 40% narrower than HSE06's, which may itself be too narrow."]}, "run_times": {"this_property": ["Our DFT code, r²SCAN+rVV10 single point with density of states (68 atoms, 36 k-points, 7×7×7 k-mesh for the density of states): 3.6 min on 16 vCPUs (Intel Xeon)."]}}